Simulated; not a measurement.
{"formula": "Mg3Cu4Ge2", "space_group": "P-62m", "property": "optical response and colour of a metal", "method": {"name": "r²SCAN", "program": "dft", "known_error": "In our tests on 21 metals, its reflectance near 633 nm missed the measured one by 4 percentage points in the median, but by 19 to 28 in copper, TiN and AuAl₂, and in an earlier test by 38 in VN."}, "notes": ["The spectrum is that of independent particles, without local fields or spin–orbit coupling. The free electrons' damping isn't calculated, but taken as 0.1 eV. The transitions between bands are smeared by 0.1 eV, and their lifetimes, which would smooth peaks and dips, are left out.", "A reflectance is a flat surface's at normal incidence, and the colour is that of its mirror reflection in daylight. They and ε are means over polarisations. The film is free-standing and has that mean ε, and the sunlight is AM1.5G. The sphere is far smaller than the wavelength, and a value for a range is a mean over photon energy. The dip is the lowest clear local minimum from 390 to 750 nm, and its place is only rough.", "r²SCAN puts the filled d bands of Cu too high, so any transitions from them begin too low, in a true metal by some tenths of an eV.", "The lowest plasmon is taken as the first energy at which ε₁ rises through zero with an ε₂ under 2, or under 5 if that zero is sharp. The strongest peak of energy loss can lie far higher. Over 8 eV ε₁ often grazes zero, so the plasmon can be many eV wide, and another zero could have counted. Its energy hasn't been tested against measurement."], "structure": {"cell": {"a": 6.302, "c": 4.045}, "sites": [["Mg", "3f", 0.4178, 0, 0], ["Cu", "1a", 0, 0, 0], ["Cu", "3g", 0.7677, 0, 0.5], ["Ge", "2d", "1/3", "2/3", 0.5]], "relaxed_in": "r²SCAN", "starting_structure": "a calculated one from the Alexandria database"}, "values": {"unscreened_plasma_energy_of_free_electrons_eV": 5.59, "least_unscreened_plasma_energy_over_polarisations_eV": 5.07, "polarisation_of_plasmon_and_onset": "along c", "lowest_plasmon_eV": 14.87, "interband_onset_eV": null, "reflectance_percent": {"450 nm": 52, "550 nm": 67, "633 nm": 65, "650 nm": 65}, "permittivity_at_633_nm": {"ε1": -11, "ε2": 24}, "dip_in_reflectance": {"wavelength_nm": 440, "reflectance_percent": 51}, "interband_ε2": {"0.5 eV": 85, "0.75 eV": 39, "1 eV": 24, "1.25 eV": 29, "1.5 eV": 26, "2 eV": 23, "3 eV": 14, "5 eV": 5.7}, "plasmonic_quality_−ε1/ε2_at_633_nm": 0.46, "colour_CIELAB": {"L*": 84, "a*": -3, "b*": 11, "C*": 11}, "sunlight_absorbed_by_an_opaque_piece_percent": 31, "daylight_through_a_10_nm_film_percent": 23, "width_of_hyperbolic_range_eV": 0.0, "absorption_of_a_small_sphere_in_water_um2_per_um3": {"400 to 700 nm": 17, "700 to 1350 nm": 4.7}, "mean_interband_ε2_from_800_to_2500_nm": 35}, "ground_state": {"method": "r²SCAN", "program": "dft", "energy_above_hull_meV_per_atom": 99, "magnetic_order": "none"}, "notes_on_the_results": {"notes": ["The free electrons' plasma energy is 5.59 eV (5.1 across c and 6.5 along c). The plasmon is given for light polarised along c, where the crystal conducts best. That polarisation's ε₁ first rises through zero at 2.55 eV, but with an ε₂ of 7.1 that is too damped to count as a plasmon. The lowest zero that is sharp, or has little loss, is the plasmon at 14.87 eV.", "Up to 8 eV, the mean ε₂ of the transitions between bands has a local peak of 15 at 3.1 eV. For light polarised along c, the ε₂ of the transitions between bands is already over 1 at 0.3 eV, the lowest energy that is looked at, so no onset is given. A clear window, in which it stays under 1 just above the plasmon, is looked for only where the plasmon lies under 5 eV.", "At 633 nm, by axis, ε is −14 + 30i across c and −5.4 + 12i along c. Depending on the polarisation, it reflects 69% across c and 56% along c, a contrast of 13 points.", "The absorption of a small sphere of it in water has no strong, clear peak between 0.5 and 5 eV, but rises to 89 μm² per μm³ by 5 eV. The sphere's plasmon needs ε₁ near −3.5 and a small ε₂.", "From 2.55 eV to 3.13 eV, ε₁ is negative for one polarisation and positive for another. But to count as hyperbolic it has to be larger in size than ε₂ in both, and no such range is 0.05 eV wide. Within that stretch it comes nearest at 2.81 eV, where ε is −7.2 + 12i across c and 5.1 + 8.3i along c."]}, "run_times": {"this_property": ["r²SCAN single point with independent-particle optics (9 atoms, 539 k-points, 113 bands, k·p interpolation between the k-points): 81 s on 4 vCPUs (AMD EPYC)."]}}